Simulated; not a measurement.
{"formula": "KMg2Cd2As3", "space_group": "R-3m", "property": "refractive index and optical absorption", "method": {"name": "r²SCAN+rVV10 by independent particles, moved to HSE06's gap, without excitons, local fields, phonons or spin–orbit coupling", "program": "dft", "known_error": "In our tests on 54 crystals with direct gaps over 1.2 eV, it missed the refractive index measured below the gap by 3% on average, while Abbe numbers were about a quarter too high, and absorption near the edge was often only half the measured."}, "caution": "Some of these results are doubtful; see the notes after them.", "structure": {"cell": {"a": 4.43, "c": 35.609}, "sites": [["K", "3a", 0, 0, 0], ["Mg", "6c", 0, 0, 0.1984], ["Cd", "6c", 0, 0, 0.4116], ["As", "3b", 0, 0, 0.5], ["As", "6c", 0, 0, 0.2711]], "relaxed_in": "r²SCAN+rVV10", "starting_structure": "a calculated one, made by putting other elements into a structure from the Materials Project or the Crystallography Open Database and relaxing it with the learned potential PET-OMat"}, "values": {"refractive_index_at_long_wavelengths": 3.03, "electronic_permittivity": 9.19, "refractive_index_at_589_nm": 3.31, "refractive_index_at_589_nm_by_polarisation": {"across c": 3.34, "along c": 3.28}, "birefringence_at_long_wavelengths": 0.292, "birefringence_at_589_nm": 0.063, "abbe_number": null, "onset_of_direct_absorption_at_1_per_μm_eV": 0.92, "onset_above_band_gap_eV": 0.05, "onset_of_direct_absorption_at_10_per_μm_eV": 2.04, "direct_absorption_at_589_nm_per_μm": 11, "efficiency_of_an_ideal_solar_cell_0.5_μm_thick_by_direct_absorption_percent": 26.6}, "ground_state": {"method": "r²SCAN+rVV10", "program": "dft", "energy_above_hull_meV_per_atom": 0, "magnetic_order": "none"}, "notes_on_the_results": {"notes": ["Every transition is moved up by 0.26 eV, which makes the least direct gap 0.88 eV, as in HSE06. That is also its band gap.", "The transition across r²SCAN+rVV10's least direct gap, at Γ, is allowed: its Kane energy 2|p|²/m is 6.97 eV, as a mean over polarisations (10 across c and 0.00 along c). That is summed over the 2 transitions within about 0.03 eV of the lowest.", "Some polarisation reaches 1 per μm at 0.90 eV, and at 1.72 eV all of them do, a spread of 0.82 eV. By axis, it is first reached at 0.90 eV across c and 1.72 eV along c.", "Up to 8 eV, the mean ε₂, smoothed by 0.1 eV, has a peak of 18 at 4.2 eV.", "Light of 589 nm lies above the direct gap, so the index there is the real part of a complex one, which we haven't tested and which can change fast with the wavelength. The mean index rises by 0.0634 from 656 to 486 nm, for an Abbe number of 36.4, which doesn't count, since the crystal absorbs at or near those wavelengths.", "Sunlight (AM1.5G) offers 52.1 mA/cm² above the band gap of 0.88 eV, of which a film 500 nm thick on a mirror, with no reflection at its front, absorbs 49.2. With only the radiative loss of a perfect absorber with that gap, a film's efficiency would be 26.6%.", "Spin–orbit coupling, which is left out, narrows the band gap by 0.09 eV, and may move the onsets by as much.", "The onsets share the error of HSE06's gap. In our tests on 27 semiconductors to which it gave under 1 eV, HSE06 missed the measured gap by 0.2 eV on average.", "The remaining notes are on the crystal's structure and ground state.", "At its size, the gap in r²SCAN+rVV10 is typically 20 to 40% too narrow, by our tests, and can be under half the real one."]}, "run_times": {"this_property": ["HSE06 single point with band energies (8 atoms, 100 k-points, bands at 2 k-points): 30 s on 16 vCPUs (AMD EPYC).", "r²SCAN+rVV10 single point with independent-particle optics (8 atoms, 169 k-points, 95 bands, k·p interpolation between the k-points): 41 s on 4 vCPUs (Intel Xeon).", "r²SCAN+rVV10 single point with independent-particle optics (8 atoms, 169 k-points, 1 k-point for the optics, 13 empty bands): 23 s on 4 vCPUs (Intel Xeon).", "Together these used 12 vCPU-minutes."]}}